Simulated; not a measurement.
{"formula": "C15H14N4O", "space_group": "P-1", "property": "electric field gradients and quadrupole couplings", "method": {"name": "r²SCAN+rVV10", "program": "dft", "known_error": "In our tests on 74 crystals, 83 quadrupole couplings of various elements lay typically 10% from the measured ones, and within 25% four times in five, though small ones can be far off."}, "notes": ["The gradients are for atoms at rest. Vzz is the tensor's principal value of largest size. A coupling is the size of eQVzz/h, for the isotope's tabulated quadrupole moment Q (Stone, IAEA, INDC(NDS)-0833, 2021). A site's number counts its element's sites in the structure's order.", "Our tests had no ²H, and no ¹⁴N in a molecule. Where water or a CH₃, NH₃ or NH₄ group turns, a measured coupling is an average, and can be far smaller.", "The remaining notes are on the crystal's structure and ground state.", "In a crystal of molecules, the gap in r²SCAN+rVV10 was typically 35 to 45% narrower than by G₀W₀ in our tests."], "caution": "Some of these results are doubtful; see the notes after them.", "values": {"sites": {"C1": {"Vzz_1e21_V_per_m2": 3.05, "asymmetry": 0.11}, "C2": {"Vzz_1e21_V_per_m2": 2.73, "asymmetry": 0.22}, "C3": {"Vzz_1e21_V_per_m2": -2.59, "asymmetry": 0.51}, "C4": {"Vzz_1e21_V_per_m2": 0.33, "asymmetry": 0.73}, "C5": {"Vzz_1e21_V_per_m2": -2.22, "asymmetry": 0.13}, "C6": {"Vzz_1e21_V_per_m2": -3.8, "asymmetry": 0.07}, "C7": {"Vzz_1e21_V_per_m2": 0.8, "asymmetry": 0.97}, "C8": {"Vzz_1e21_V_per_m2": 2.82, "asymmetry": 0.41}, "C9": {"Vzz_1e21_V_per_m2": -3.06, "asymmetry": 0.24}, "C10": {"Vzz_1e21_V_per_m2": 2.46, "asymmetry": 0.85}, "C11": {"Vzz_1e21_V_per_m2": 3.18, "asymmetry": 0.03}, "C12": {"Vzz_1e21_V_per_m2": 1.05, "asymmetry": 0.27}, "C13": {"Vzz_1e21_V_per_m2": 2.79, "asymmetry": 0.14}, "C14": {"Vzz_1e21_V_per_m2": 3.26, "asymmetry": 0.06}, "C15": {"Vzz_1e21_V_per_m2": 0.95, "asymmetry": 0.78}, "H1": {"Vzz_1e21_V_per_m2": 3.45, "asymmetry": 0.18, "isotope": "2H", "quadrupole_coupling_size_MHz": 0.238, "highest_NQR_line_MHz": 0.189}, "H2": {"Vzz_1e21_V_per_m2": 2.89, "asymmetry": 0.06, "isotope": "2H", "quadrupole_coupling_size_MHz": 0.2, "highest_NQR_line_MHz": 0.153}, "H3": {"Vzz_1e21_V_per_m2": 2.86, "asymmetry": 0.07, "isotope": "2H", "quadrupole_coupling_size_MHz": 0.198, "highest_NQR_line_MHz": 0.152}, "H4": {"Vzz_1e21_V_per_m2": 2.85, "asymmetry": 0.05, "isotope": "2H", "quadrupole_coupling_size_MHz": 0.197, "highest_NQR_line_MHz": 0.15}, "H5": {"Vzz_1e21_V_per_m2": 2.79, "asymmetry": 0.04, "isotope": "2H", "quadrupole_coupling_size_MHz": 0.192, "highest_NQR_line_MHz": 0.146}, "H6": {"Vzz_1e21_V_per_m2": 3.15, "asymmetry": 0.19, "isotope": "2H", "quadrupole_coupling_size_MHz": 0.218, "highest_NQR_line_MHz": 0.174}, "H7": {"Vzz_1e21_V_per_m2": 2.8, "asymmetry": 0.04, "isotope": "2H", "quadrupole_coupling_size_MHz": 0.194, "highest_NQR_line_MHz": 0.147}, "H8": {"Vzz_1e21_V_per_m2": 2.73, "asymmetry": 0.03, "isotope": "2H", "quadrupole_coupling_size_MHz": 0.189, "highest_NQR_line_MHz": 0.143}, "H9": {"Vzz_1e21_V_per_m2": 2.83, "asymmetry": 0.04, "isotope": "2H", "quadrupole_coupling_size_MHz": 0.195, "highest_NQR_line_MHz": 0.149}, "H10": {"Vzz_1e21_V_per_m2": 3.09, "asymmetry": 0.2, "isotope": "2H", "quadrupole_coupling_size_MHz": 0.214, "highest_NQR_line_MHz": 0.171}, "H11": {"Vzz_1e21_V_per_m2": 2.75, "asymmetry": 0.03, "isotope": "2H", "quadrupole_coupling_size_MHz": 0.19, "highest_NQR_line_MHz": 0.144}, "H12": {"Vzz_1e21_V_per_m2": 2.82, "asymmetry": 0.03, "isotope": "2H", "quadrupole_coupling_size_MHz": 0.195, "highest_NQR_line_MHz": 0.147}, "H13": {"Vzz_1e21_V_per_m2": 2.92, "asymmetry": 0.07, "isotope": "2H", "quadrupole_coupling_size_MHz": 0.202, "highest_NQR_line_MHz": 0.155}, "H14": {"Vzz_1e21_V_per_m2": 2.78, "asymmetry": 0.06, "isotope": "2H", "quadrupole_coupling_size_MHz": 0.192, "highest_NQR_line_MHz": 0.147}, "O": {"Vzz_1e21_V_per_m2": 16.5, "asymmetry": 0.58, "isotope": "17O", "quadrupole_coupling_size_MHz": 10.2, "highest_NQR_line_MHz": 2.9}, "N1": {"Vzz_1e21_V_per_m2": -7.32, "asymmetry": 0.68, "Vzz_axis": "at 89° to the line to its nearest atom, an H", "isotope": "14N", "quadrupole_coupling_size_MHz": 3.62, "highest_NQR_line_MHz": 3.32}, "N2": {"Vzz_1e21_V_per_m2": -6.42, "asymmetry": 0.72, "Vzz_axis": "towards a neighbouring C", "isotope": "14N", "quadrupole_coupling_size_MHz": 3.17, "highest_NQR_line_MHz": 2.95}, "N3": {"Vzz_1e21_V_per_m2": 8.42, "asymmetry": 0.62, "Vzz_axis": "at 56° to its shortest bond (to C)", "isotope": "14N", "quadrupole_coupling_size_MHz": 4.16, "highest_NQR_line_MHz": 3.76}, "N4": {"Vzz_1e21_V_per_m2": -7.53, "asymmetry": 0.44, "Vzz_axis": "at 83° to the line to its nearest atom, an H", "isotope": "14N", "quadrupole_coupling_size_MHz": 3.72, "highest_NQR_line_MHz": 3.2}}}, "structure": {"cell": {"a": 6.492, "b": 9.189, "c": 10.799, "alpha": 100.27, "beta": 100.74, "gamma": 96.55}, "sites": [["C", "2i", 0.0293, 0.404, 0.1189], ["C", "2i", 0.0288, 0.5471, 0.1869], ["C", "2i", 0.0267, 0.1298, 0.7602], ["C", "2i", 0.0257, 0.241, 0.5737], ["C", "2i", 0.0637, 0.3119, 0.4751], ["C", "2i", 0.1245, 0.1023, 0.8783], ["C", "2i", 0.1505, 0.2482, 0.7068], ["C", "2i", 0.1592, 0.4052, 0.7883], ["C", "2i", 0.1716, 0.9503, 0.2982], ["C", "2i", 0.1755, 0.8417, 0.4751], ["C", "2i", 0.16, 0.6951, 0.9267], ["C", "2i", 0.2525, 0.4123, 0.465], ["C", "2i", 0.3479, 0.5048, 0.8356], ["C", "2i", 0.3486, 0.6488, 0.9042], ["C", "2i", 0.3726, 0.2095, 0.7023], ["H", "2i", 0.1358, 0.7049, 0.7083], ["H", "2i", 0.1761, 0.3687, 0.0999], ["H", "2i", 0.1762, 0.6248, 0.2205], ["H", "2i", 0.1604, 0.8077, 0.9782], ["H", "2i", 0.2096, 0.4873, 0.4], ["H", "2i", 0.2432, 0.0604, 0.1586], ["H", "2i", 0.3284, 0.4802, 0.5594], ["H", "2i", 0.368, 0.3471, 0.4292], ["H", "2i", 0.3582, 0.0969, 0.6465], ["H", "2i", 0.4355, 0.0919, 0.301], ["H", "2i", 0.4648, 0.2142, 0.799], ["H", "2i", 0.4594, 0.2857, 0.6563], ["H", "2i", 0.4969, 0.4711, 0.82], ["H", "2i", 0.4964, 0.7253, 0.9397], ["O", "2i", 0.2793, 0.935, 0.4148], ["N", "2i", 0.112, 0.7307, 0.6199], ["N", "2i", 0.2115, 0.0832, 0.9771], ["N", "2i", 0.2639, 0.826, 0.5918], ["N", "2i", 0.2831, 0.0523, 0.2526]], "relaxed_in": "r²SCAN+rVV10", "starting_structure": "a measured one from the Crystallography Open Database"}, "ground_state": {"method": "r²SCAN+rVV10", "program": "dft", "energy_above_hull_meV_per_atom": 225, "magnetic_order": "none"}, "notes_on_the_results": {"notes": ["By Löwdin's projections, N1's p orbital along the axis of Vzz holds 1.53 electrons, and the two across it 1.18 each on average; N3's p orbital along the axis of Vzz holds 0.99 electrons, and the two across it 1.42 each on average; N4's p orbital along the axis of Vzz holds 1.67 electrons, and the two across it 1.29 each on average. These counts move charge from anions to cations, so they compare only between sites with like neighbours, and to about 0.03 electron. In our tests such counts followed large changes of a gradient, but not always those of about 10%.", "Where the asymmetry is near 1, Vzz's sign and axis say little.", "The remaining notes are on the crystal's structure and ground state.", "Its volume ends 6% smaller than in the measured structure from which it began. The calculation leaves out thermal and zero-point expansion."]}, "run_times": {"this_property": ["r²SCAN+rVV10 single point with electric field gradients (68 atoms, 72 k-points): 68 s on 16 vCPUs (Intel Xeon).", "r²SCAN+rVV10 single point (68 atoms, 72 k-points): 22 s on 16 vCPUs (AMD EPYC).", "Together these used 24 vCPU-minutes."]}}